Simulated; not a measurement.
{"formula": "V3NiC", "space_group": "P2_1/m", "property": "orbital make-up of the electronic states", "method": {"name": "r²SCAN, with Löwdin's projections of the states", "program": "our DFT code", "known_error": "In our tests on 61 crystals, our DFT code and VASP agreed within 0.05 eV on a centre and 1 point on a share nine times in ten, but another choice of orbitals often changes a share by 10 to 60% of itself, and typically moves a centre by 0.1 eV, or by 0.3 for an early metal's d and 0.7 for a metal's p."}, "notes": ["Our DFT code projects the states on free atoms' orbitals, made orthogonal by Löwdin's method, and our own script averages over energy, so counts and shares are approximate.", "A shell's centre is the mean energy of the middle 80% of its filled states, over all its element's atoms, and its marks are the means around their 10% and 90% points. Its count includes its share of the bonds, so a formally empty shell has one too.", "Energies are from the Fermi level, and states are counted down to −12 eV, or −17 for V 3d and C 2p. A shell may have gaps between its marks, so its centre is a mean and needn't be a level. Weight in a distant band can pull a mark far out, and the centre too.", "Densities of states are of both spins, and are converged to about 5%, except beside narrow peaks and in dips. Those at the Fermi level are averaged over about 0.1 eV, so beside a steep edge they take in its tail.", "The rest of the states lies in shells that aren't named, such as most elements' outer s, or in no orbital, as between the atoms. Most metals' empty p shells aren't projected on, so their neighbours' counts and shares take in part of that weight."], "caution": "The crystal's structure or ground state is in some doubt; see the notes after the results.", "values": {"filled_shells": {"V 3d": {"electrons_per_atom": 3.9, "centre_eV": -2.18, "lower_mark_eV": -5.2, "upper_mark_eV": -0.4}, "Ni 3d": {"electrons_per_atom": 8.8, "centre_eV": -2.21, "lower_mark_eV": -3.4, "upper_mark_eV": -0.7}, "C 2p": {"electrons_per_atom": 3.3, "centre_eV": -4.64, "lower_mark_eV": -6.0, "upper_mark_eV": -2.7}}, "states_at_the_fermi_level_per_eV_per_atom": 0.77, "mean_states_per_eV_per_atom_in_ranges_from_the_fermi_level": {"−1.5 to 0 eV": 0.97, "−0.3 to 0 eV": 0.81, "0 to 0.3 eV": 0.73, "0 to 1.5 eV": 0.91}, "shares_at_the_fermi_level_percent": {"V 3d": 75, "Ni 3d": 16, "C 2p": 2, "the rest": 7}, "states_at_the_fermi_level_per_eV_per_atom_of_its_element": {"V 3d": 0.96, "Ni 3d": 0.61, "C 2p": 0.067}}, "structure": {"cell": {"a": 5.452, "b": 2.874, "c": 7.721, "beta": 110.66}, "sites": [["V", "2e", 0.1038, 0.25, 0.418], ["V", "2e", 0.3099, 0.25, 0.8409], ["V", "2e", 0.8173, 0.25, 0.8639], ["Ni", "2e", 0.5488, 0.25, 0.3832], ["C", "2e", 0.9334, 0.25, 0.1406]], "relaxed_in": "r²SCAN", "starting_structure": "a calculated one from the Alexandria database"}, "ground_state": {"method": "r²SCAN", "program": "our DFT code", "energy_above_hull_meV_per_atom": 118, "magnetic_order": "ferromagnetic", "kind_of_order_is_decided_in_this_method": false}, "notes_on_the_results": {"notes": ["Within 1.5 eV of the Fermi level the density of states, per eV and atom and averaged over about 0.1 eV, is highest (1.18) at −0.55 eV. Within 1.5 eV of the Fermi level it is lowest (0.63) at −1.40 eV.", "The remaining notes are on the crystal's structure and ground state.", "The magnetic order is undecided, since the lowest states are too close to rank with confidence. DFT often gives a metal weak moments that the real one lacks, so this one's may not be real."]}, "run_times": {"this_property": ["Our DFT code, r²SCAN single point with density of states (10 atoms, 420 k-points, 2,691-point k-mesh for the density of states, spin-polarised): 80 s on 16 vCPUs (AMD EPYC)."]}}